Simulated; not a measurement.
{"formula": "CoRhPt6", "space_group": "P4/mmm", "property": "magnetic moments under pressure", "method": {"name": "r²SCAN, from cells of slightly less and more volume with the shape and atoms relaxed, at 0 K", "program": "dft", "known_error": "In our tests of r²SCAN on three strongly magnetic metals, the net moment's fall with pressure was within 12% of the measured one in two of them, but three times too small in YFe₂, and in 29 crystals whose d ln m/d ln V was 1 or more, another meta-GGA found no magnetic order in half, and typically differed by a factor of two in the rest."}, "notes": ["The values leave out spin–orbit coupling.", "The remaining notes are on the crystal's structure and ground state.", "r²SCAN puts the magnetic metals Cr, Fe and Co too low in energy beside many of their compounds, so one that has been made can seem unstable, most of all where that element is among its competing phases.", "The magnetic orders were compared without spin–orbit coupling, which is strong on Rh, and can change which is lowest.", "r²SCAN can give a metal moments that are too large, or that the real one lacks, and can choose the wrong order."], "values": {"log_moment_slope_with_log_volume": 1.53, "hydrostatic_bulk_modulus_GPa": 247}, "structure": {"cell": {"a": 3.894, "c": 7.78}, "sites": [["Co", "1a", 0, 0, 0], ["Rh", "1b", 0, 0, 0.5], ["Pt", "1c", 0.5, 0.5, 0], ["Pt", "1d", 0.5, 0.5, 0.5], ["Pt", "4i", 0, 0.5, 0.2456]], "relaxed_in": "r²SCAN", "starting_structure": "a calculated one from the Alexandria database"}, "ground_state": {"method": "r²SCAN", "program": "dft", "energy_above_hull_meV_per_atom": 12, "magnetic_order": "ferromagnetic"}, "notes_on_the_results": {"notes": ["With 2% less and more volume (steps of 0.02 in ln V), and the shape and atoms relaxed, in the same magnetic order, the pressure changes by +5.21 and −4.68 GPa, which is a bulk modulus of 247 GPa. Each 1% of volume changes a by 0.34% and c by 0.32%.", "The integral of the spin density's size, which is 0.75 μB per atom, changes by −3.25% when squeezed and by +2.89% when stretched, so d ln m/d ln V is 1.53. The net moment changes by −0.174 and +0.153 μB per formula unit."]}, "run_times": {"this_property": ["r²SCAN relaxation in a fixed cell, 5 runs (8 atoms, 810 k-points, spin-polarised): from 15 s (1 step) to 23 s (3 steps) on 16 vCPUs (AMD EPYC), summing to 95 s."]}}